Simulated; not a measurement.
{"formula": "MnMo2O8", "space_group": "P-1", "property": "lattice thermal conductivity", "of": {"temperature_K": 300}, "method": {"name": "the phonons' Boltzmann equation with three-phonon, four-phonon and isotope scattering but none by spins, and wave-like tunnelling between branches, on forces from r²SCAN+U+rVV10", "program": "The DFT code, phono3py 4.13 and FourPhonon 1.3, with our own scripts for the force constants", "known_error": "In our test of r²SCAN+rVV10 near 300 K on 14 crystals of layers or chains, and none of molecules, it was typically a factor of 1.4 from the measured value, and mostly too high. None of those was a metal or a magnet, or held hydrogen."}, "notes": ["The crystal is taken as perfectly ordered, and any mixing of its elements on one kind of site, as in a solid solution, would usually lower the conductivity, and greatly if their masses differ widely.", "The conductivity is a mean over directions, for the perfect lattice as it is at 0 K, whether or not that survives to this temperature.", "The force constants were fitted to the forces in 70 randomly displaced supercells, with Born charges found by perturbation theory with PBEsol+U, on the crystal as relaxed in that, with a U of 3.9 eV on Mn and 4.38 eV on Mo.", "Across weak bonds the value is the least sure: in three layered crystals, other random supercells moved it by 11 to 24%, and the ratio of the best direction to the worst by up to 37%.", "The forces are those of the antiferromagnetic state that was calculated, at 0 K. Heat that the spins carry is left out, and so is their scattering of phonons. That scattering would lower the lattice's part, above all where the spins are disordered. In our test at 300 K, MnF₂, MnO and MnTe, and NiO and Fe₂O₃ with a U, came out at 0.7 to 1.4 times their measured conductivities, but Cr₂O₃ at 3.4 times.", "The strongest bonds set the cubic forces' share, which says little of a loosely held atom.", "The carriers' medians are weighted by the heat that each mode carries, and that of the free path needn't be the product of the other two. These medians follow whichever modes still carry the heat, so more scattering can raise them.", "The carriers' speed along a direction is only its part that way, and the figures that name no direction are of the mean.", "Branches are counted from the lowest at each wavevector.", "The phonons' mesh has 847 wavevectors, and a listed mode's share of the heat is that of all its equivalent wavevectors together. The modes nearest Γ also stand for the longer waves that the mesh misses, so their shares, and those of the lowest frequencies, depend on the mesh.", "Tunnelling between branches is in the conductivity, and is left out of the shares of the heat and of the medians.", "An element's sites are numbered in the order in which the structure lists them.", "The heat capacity and the diffusivity too are the vibrations' alone.", "Wavevectors q are in the reciprocal axes of the conventional cell.", "The remaining notes are on the crystal's structure and ground state.", "In our tests on oxides, the gap in r²SCAN with a U missed measured ones by 0.5 eV on average, and was about as often too wide as too narrow.", "r²SCAN+U+rVV10 can choose the wrong magnetic order, or give one to a crystal that really has none."], "caution": "The crystal's structure or ground state is in some doubt; see the notes after the results.", "values": {"conductivity_W_per_m_K": 9.0, "conductivity_by_axis_W_per_m_K": {"a": 8.8, "b": 15, "c": 4.7}, "principal_conductivities_W_per_m_K": [2.3, 8.8, 16], "isotopically_pure_conductivity_W_per_m_K": 9.1, "conductivity_in_100_nm_grains_W_per_m_K": 5.6, "conductivity_by_axis_within_one_100_nm_grain_W_per_m_K": {"a": 5.6, "b": 9.2, "c": 2.9}, "frequency_below_which_heat_is_carried_in_100_nm_grains_cm-1": {"50%": 75, "90%": 274}, "percent_of_heat_by_the_lowest_three_branches_in_100_nm_grains": 76, "lattice_thermal_diffusivity_mm2_per_s": 3.8, "isochoric_heat_capacity_MJ_per_m3_K": 2.33, "heat_carriers": {"median_free_path_nm": 50, "median_speed_km_per_s": 3.2, "median_lifetime_ps": 14, "percent_of_heat_capacity_that_carries_half_the_heat": 1.1}, "heat_carriers_along_the_best_direction": {"median_speed_km_per_s": 3.2, "median_lifetime_ps": 14, "percent_of_heat_capacity_that_carries_half_the_heat": 0.68}, "heat_carriers_along_the_worst_direction": {"median_speed_km_per_s": 1.2, "median_lifetime_ps": 13, "percent_of_heat_capacity_that_carries_half_the_heat": 0.88}, "frequency_below_which_heat_is_carried_cm-1": {"50%": 60, "90%": 197}, "percent_of_heat_by_frequency_cm-1": {"0 to 50": 41, "50 to 100": 39, "100 to 150": 8, "150 to 200": 3, "200 to 250": 3, "250 to 300": 2, "300 to 350": 1, "over 350": 5}, "percent_of_heat_by_branch": {"1": 17, "2": 33, "3": 34, "4": 1, "5": 2, "6": 1, "7 to 33": 11}, "modes_that_carry_the_most_heat": [{"branch": 3, "at": "q = (0, 1/11, 1/11)", "equivalent_wavevectors": 2, "frequency_cm-1": 45, "speed_km_per_s": 6.9, "lifetime_ps": 50, "percent_of_heat": 3.3}, {"branch": 3, "at": "q = (0, 1/11, −4/77)", "equivalent_wavevectors": 2, "frequency_cm-1": 45, "speed_km_per_s": 6.9, "lifetime_ps": 38, "percent_of_heat": 3.0}, {"branch": 3, "at": "q = (1/11, 0, 0)", "equivalent_wavevectors": 2, "frequency_cm-1": 39, "speed_km_per_s": 6.4, "lifetime_ps": 43, "percent_of_heat": 2.5}, {"branch": 2, "at": "q = (0, 1/11, 1/11)", "equivalent_wavevectors": 2, "frequency_cm-1": 27, "speed_km_per_s": 4.1, "lifetime_ps": 92, "percent_of_heat": 2.1}, {"branch": 3, "at": "q = (1/11, 1/11, 1/11)", "equivalent_wavevectors": 2, "frequency_cm-1": 41, "speed_km_per_s": 5.4, "lifetime_ps": 46, "percent_of_heat": 1.9}, {"branch": 2, "at": "q = (1/11, 0, 0)", "equivalent_wavevectors": 2, "frequency_cm-1": 22, "speed_km_per_s": 3.4, "lifetime_ps": 98, "percent_of_heat": 1.6}, {"branch": 2, "at": "q = (1/11, 1/11, 1/11)", "equivalent_wavevectors": 2, "frequency_cm-1": 28, "speed_km_per_s": 3.4, "lifetime_ps": 86, "percent_of_heat": 1.4}, {"branch": 3, "at": "q = (1/11, 1/11, −4/77)", "equivalent_wavevectors": 2, "frequency_cm-1": 40, "speed_km_per_s": 5.0, "lifetime_ps": 39, "percent_of_heat": 1.4}], "heat_capacity_weighted_anharmonic_linewidth_percent_of_frequency": 1.4, "cubic_forces_at_classical_thermal_displacements_percent_of_harmonic": 14, "four_phonon_percent_of_heat_carrying_phonons_scattering": 10, "tunnelling_percent_of_conductivity": 2}, "structure": {"cell": {"a": 4.739, "b": 5.024, "c": 6.63, "alpha": 65.93, "beta": 79.1, "gamma": 74.49}, "sites": [["Mn", "1a", 0, 0, 0], ["Mo", "2i", 0.2578, 0.3412, 0.1964], ["O", "2i", 0.0992, 0.3744, 0.8436], ["O", "2i", 0.1226, 0.0129, 0.2515], ["O", "2i", 0.3549, 0.3028, 0.4373], ["O", "2i", 0.3666, 0.7486, 0.9703]], "relaxed_in": "r²SCAN+U+rVV10 (U = 1.7 eV on Mn and 2.7 eV on Mo)", "starting_structure": "a calculated one from the Alexandria database"}, "ground_state": {"method": "r²SCAN+U+rVV10", "program": "dft", "energy_above_hull_meV_per_atom": 68, "magnetic_order": "antiferromagnetic", "kind_of_order_is_decided_in_this_method": false}, "notes_on_the_results": {"notes": ["The direction of the lowest principal value lies 3° from the normal to a and b.", "The conductivity would be 13% higher without four-phonon scattering, and 4% lower in the relaxation-time approximation.", "Our own correction for the longest sound waves, which phono3py's mesh samples poorly, gives 12% of the conductivity.", "The grains' walls are taken to scatter every phonon. The conductivity in grains includes 0.21 W/(m K) of tunnelling, which was calculated again with the walls' scattering added to the modes' widths. The values by axis within one grain include tunnelling.", "By the fitted force constants, the lowest optical mode at Γ is 125 cm⁻¹, with 71% of its kinetic energy on Mo and 29% on O (13% on O3 and 11% on O1); and the lowest mode of the waves that double the cell, at q = (0, 0, 1/2), is 36 cm⁻¹, moving the atoms mostly along a, with 52% of its kinetic energy on Mo, 32% on O and 16% on Mn. Under 40 cm⁻¹ the fit can be off by tens of cm⁻¹, and can hide a weak instability. A mode can be low because its atoms are heavy, so these shares needn't show which atom is held most loosely.", "A separate calculation of its harmonic spectrum, by frozen waves, found no imaginary mode at its own wavevectors.", "The remaining notes are on the crystal's structure and ground state.", "The magnetic order is undecided, since the lowest states are too close to rank with confidence.", "The gap depends on the order: in r²SCAN+U+rVV10 and on the same k-points, another state, with a net moment of 3.0 μB per formula unit, has a gap that is 0.11 eV narrower."]}, "run_times": {"this_property": ["Drawing of randomly displaced supercells: 3 s on 4 vCPUs (AMD EPYC).", "r²SCAN+U+rVV10 single point, 74 runs (spin-polarised): from 11 s (66 atoms, 4 k-points) to 82 s (110 atoms, 6 k-points) on 16 vCPUs, summing to 40 min.", "PBEsol+U single point (22 atoms, 40 k-points, spin-polarised): 34 s on 4 vCPUs (Intel Xeon).", "PBEsol+U relaxation, 3 runs (22 atoms, spin-polarised): from 7 s (45 k-points, 2 steps) to 20 s (144 k-points, 2 steps) on 16 vCPUs, summing to 43 s.", "PBEsol+U single point with band energies, 2 runs (22 atoms, 144 k-points, spin-polarised): 13 s (bands at 29 k-points) and 27 s (bands at 150 k-points) on 16 vCPUs (AMD EPYC).", "PBEsol+U DFPT permittivity and Born charges with their ground state (22 atoms, 60 k-points, further k-points of its own for the field's response, spin-polarised): 57 s on 16 vCPUs (Intel Xeon).", "phono3py and FourPhonon, phonon Boltzmann transport with three-phonon scattering and randomly sampled four-phonon processes, after a fit of force constants to given forces (11 atoms, 847 three-phonon q-points): 9.3 min on 16 vCPUs (AMD EPYC).", "Together these used 14 vCPU-hours."]}}